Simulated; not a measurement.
{"formula": "RbTlZnBr4", "space_group": "P2_1/m", "property": "spin–orbit splittings at the band edges", "method": {"name": "r²SCAN with spin–orbit coupling", "program": "dft", "known_error": "In our tests on 11 semiconductors with no atom heavier than tellurium, r²SCAN's split-off energies were typically 5% under the measured ones (in Carrier and Wei, arXiv:cond-mat/0403409), while its gaps are usually too narrow, and its spin splittings have had only one test against measurement (Sakano et al., arXiv:1205.3005)."}, "notes": ["The bands, and so the gap, were made self-consistent with spin–orbit coupling, with no atom moved.", "The crystal has an inversion, which with time reversal keeps every level twofold, so no band's spins are split.", "Coordinates of k are in the reciprocal axes of the conventional cell.", "The remaining notes are on the crystal's structure and ground state.", "Without spin–orbit coupling, the gap in r²SCAN+rVV10 of a halide of Tl or Pb is typically about 10% too narrow.", "With spin–orbit coupling a gap in r²SCAN+rVV10 is usually too narrow, so it needn't be nearer the real one than the gap without."], "values": {"r²SCAN_gap_without_the_coupling_eV": 4.25, "r²SCAN_gap_with_the_coupling_eV": 3.94, "valence_top_at": "near k = (0, 0, 0.42)", "conduction_bottom_at": "zone-boundary point k = (0, 0, 0.5)", "valence_spin_splitting_meV": 0, "valence_spin_splitting_coefficient_α_eV_Å": 0, "conduction_spin_splitting_meV": 0, "conduction_spin_splitting_coefficient_α_eV_Å": 0}, "structure": {"cell": {"a": 7.051, "b": 7.323, "c": 9.43, "beta": 109.57}, "sites": [["Rb", "2e", 0.1969, 0.25, 0.0352], ["Tl", "2e", 0.2932, 0.25, 0.5844], ["Zn", "2e", 0.8008, 0.25, 0.2243], ["Br", "2e", 0.575, 0.25, 0.3636], ["Br", "2e", 0.6427, 0.25, 0.9531], ["Br", "4f", -0.0268, 0.0064, 0.7086]], "relaxed_in": "r²SCAN+rVV10", "starting_structure": "a calculated one from the Alexandria database"}, "ground_state": {"method": "r²SCAN+rVV10", "program": "dft", "energy_above_hull_meV_per_atom": 7, "magnetic_order": "none"}, "notes_on_the_results": {"notes": ["Without the coupling, the valence edge at the zone-boundary point k = (0, 0, 0.5) has three levels within 90 meV. With it, the second pair of levels there lies 86 meV lower than the first, and the third 207 meV lower. The closest fit to one threefold level has a split-off energy of 149 meV. That doesn't count as a value, since without the coupling another level lies only 65 meV beyond them, and may be among those pairs.", "Without the coupling, the conduction edge isn't a threefold level that lies clear of the other bands, so it gets no split-off energy."]}, "run_times": {"this_property": ["r²SCAN single point (14 atoms, 24 k-points): 17 s on 4 vCPUs (Intel Xeon).", "r²SCAN single point (14 atoms, 90 k-points): 12 s on 16 vCPUs (Intel Xeon).", "r²SCAN single point with band energies, 2 runs (14 atoms, 24 k-points): 11 s (bands at 76 k-points) and 16 s (bands at 56 k-points) on 16 vCPUs (Intel Xeon).", "r²SCAN single point with band energies (14 atoms, 24 k-points, bands at 27 k-points): 17 s on 4 vCPUs (Intel Xeon).", "r²SCAN+SOC single point with band energies (14 atoms, 24 k-points, with a search for the band edges over many further k-points): 19 s on 16 vCPUs (Intel Xeon).", "Together these used 18 vCPU-minutes."]}}